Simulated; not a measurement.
{"formula": "Mn3InSb5", "space_group": "P6/mmm", "property": "plasma frequency and Fermi velocity", "method": {"name": "r²SCAN", "program": "The DFT code and BoltzTraP2 26.3.1", "known_error": "In our tests on 28 metals, its plasma frequencies missed the measured ones by 13% in the median and were mostly too high, most of all in the magnets Fe and FeSn, at 1.7 and 2.6 times the measured."}, "notes": ["BoltzTraP2 interpolated the bands from 305 irreducible k-points. The sums over the Fermi surface are at 300 K, without spin–orbit coupling. The plasma frequency is Drude's, unscreened. All electrons are taken to have one mean free path λ, which isn't calculated. Correlations that make electrons heavier are left out.", "These are the figures of the magnetic order that is given, and can change much with that order.", "The remaining notes are on the crystal's structure and ground state.", "r²SCAN can give a metal moments that are too large, or that the real one lacks, and can choose the wrong order.", "r²SCAN's large moments on Mn made several metals' volumes over 5% too large in our tests."], "caution": "The crystal's structure or ground state is in some doubt; see the notes after the results.", "values": {"plasma_frequency_eV": 3.67, "rms_fermi_velocity_1e5_m_per_s": 5.34, "resistivity_times_mean_free_path_1e-16_ohm_m2": 21.2, "lowest_plasma_frequency_eV": 1.14, "highest_plasma_frequency_eV": 4.42, "resistivity_times_mean_free_path_along_best_axis_1e-16_ohm_m2": 14.9, "resistivity_times_mean_free_path_along_worst_axis_1e-16_ohm_m2": 133}, "structure": {"cell": {"a": 5.459, "c": 8.533}, "sites": [["Mn", "3f", 0.5, 0, 0], ["In", "1b", 0, 0, 0.5], ["Sb", "1a", 0, 0, 0], ["Sb", "4h", "1/3", "2/3", 0.266]], "relaxed_in": "r²SCAN", "starting_structure": "a calculated one from the Open Quantum Materials Database"}, "ground_state": {"method": "r²SCAN", "program": "dft", "energy_above_hull_meV_per_atom": 208, "magnetic_order": "antiferromagnetic", "kind_of_order_is_decided_in_this_method": false}, "notes_on_the_results": {"notes": ["The plasma frequency is 4.42 eV in the ab plane and 1.14 along c, with a root mean square of 3.67. On their own k-mesh, these sums have 0.44 states per eV and atom at the Fermi level.", "The resistivity times λ is 14.9 × 10⁻¹⁶ Ω m² in the ab plane and 133 along c, with a harmonic mean of 21.2.", "The remaining notes are on the crystal's structure and ground state.", "The magnetic order is undecided, since the lowest states are too close to rank with confidence."]}, "run_times": {"this_property": ["r²SCAN single point with band energies, 7 runs (18 atoms, 300 k-points, spin-polarised): from 26 s (bands at 24 k-points) to 2.7 min (bands at 320 k-points) on 16 vCPUs, summing to 11 min.", "BoltzTraP2, band interpolation and Boltzmann transport, 4 runs (18 atoms, 26 bands): from 8 s (24 irreducible k-points) to 11 s (305 irreducible k-points) on 4 vCPUs (AMD EPYC), summing to 35 s.", "Together these used 3.1 vCPU-hours."]}}